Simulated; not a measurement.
{"what": "Modifying a surface, as before an etch: added O, on bare Al(111)", "coverage": "18 O atoms in the cell, which is 21.8 per nm², or 3/2 for each (1×1) cell of the unreconstructed face", "series": "The coverage changes, through 1, 3, 4, 6, 9, 12, 18 and 24 in the cell.", "method": "Plane-wave PAW DFT in our DFT code, with a smooth cutoff centred on 570 eV, a shifted 4×4 mesh, a dipole correction, and Gaussian smearing of 0.2 eV, extrapolated to zero. Slabs and gases were relaxed in r²SCAN+rVV10. RPBE and rev-vdW-DF2 are single points on the r²SCAN+rVV10 structures and lattice, and of those only rev-vdW-DF2 has dispersion. The cell keeps the untreated lattice, so a modified layer can be strained. Energies have no zero-point, thermal or spin–orbit terms, and none is a barrier. Each slab's energy had a search for lower electronic states, spin-polarised ones included. Each gas is the lowest of a few shapes, in each functional's own lowest spin, which needn't be the measured ground state.", "starting_surface": "Al₆₀, over 82.7 Å². The slab was cut from the bulk crystal, with 5 atomic layers. The lowest 2 are held at the bulk's places.", "search": "Basin hopping with short anneals, on the learned potentials PET-MAD-XS and PET-MAD-S (1.6), which have no spin, tried 20,027 structures, with the added atoms on the surface, in its bonds and beneath it. From the lowest, 200 more were tried on another learned potential. The surface's own atoms could move, but none was added or lost. A structure didn't count if a molecule had come off, if two like added atoms had bonded, if one lay among the held atoms, or if it stood over 6 Å above the starting top. DFT calculated 18 of them and relaxed 8, with PET-MAD-S choosing the optimiser's steps. DFT ranked them without spin, apart from the few that had a search for lower states. The lowest in this cell needn't be the real surface's form, nor one that it can reach.", "known_errors": "This kind's check against measurements passed for structures, and missed for energies and levels. In r²SCAN+rVV10, 25 bond lengths of adatoms on metals, Si and Ge were off by a mean 1.3% (0.03 Å), and the commonest site was right in all 30 layers, though for I on Ni(100) the lowest structure was a rebuilt one, and not the measured overlayer. It overbound H, O, Cl and I on metals by a mean 12% of the bond to the free atom (0.41 eV in 14 cases, against a mark of 8%), and by 28% in the four with a halogen. On those 14, rev-vdW-DF2 erred by 12% and RPBE by 5%. They take the lowest calculated coverage, which can be below the measured one. In r²SCAN+rVV10, eight changes of a work function, ionisation energy or electron affinity were off by a mean 38% (0.51 eV, against a mark of 25%), and 11 of 12 measured signs were right. The largest error was 87% (2.6 eV), for O on diamond, where the search found a rebuilt layer that the real surface needn't have. Against nine measured enthalpies of reactions among main-group gases, the bare electronic energies were off by a mean 2% (0.16 eV) in r²SCAN+rVV10, 8% in RPBE, 5% in rev-vdW-DF2 and 2% in HSE06. Against four of tungsten's fluorides, which also lack spin–orbit coupling, r²SCAN+rVV10 overbound by a mean 7% (0.9 eV). Removal energies haven't been checked against measurements, and aren't etch rates. They can jump by several eV between coverages, with how well the hole heals. Of about 1,600 whose remaining atoms another calculation also reached, a fifth were over 10% lower with the rest in its lowest known form. RPBE's removal energies can be far below the others'. In one test each on Si, TiN and HfO₂, relaxing the slabs in RPBE at its own volume raised them by 1, 5 and 19% (up to 0.65 eV), which closed under a fifth of that difference. A second search, twice as hard and from another seed, ended over 0.05 eV a cell above or below the first in 3 of 78 plain overlayers, and in 33 of 76 rebuilt layers. Those 33 differed by a median 3% of the mean reaction energy (0.04 eV), and four by over 10%. On the same structures and one k-point, VASP differed from our DFT code by a mean 0.7% in both 173 reaction energies (0.01 eV) and 100 removal energies (0.03 eV). Lower structures can still have been missed. A rebuilt layer's shift of levels depends on the structure that its search ended in, which all the methods share. In 76 such layers a second search moved it by a mean 22% (0.24 eV) in r²SCAN+rVV10, and by up to 2 eV, with a change of sign. It moved 78 plain overlayers' shifts by a mean 4%, and seven of those by 0.05 to 0.5 eV.", "lowest_structure_in_r²SCAN+rVV10": "Back bonds broken in the cell: 26. Added atoms that lie beneath a neighbour: 6. Atoms other than H, N, O, S and halogens that lie over 1.2 Å from the starting places that they best match: 12 Al (up to 1.9 Å). With so many moved, another matching of the atoms could give far fewer broken and new bonds. New bonds among the surface's own atoms: 1 Al–Al.", "reaction_energies_eV (negative is downhill)": [{"reaction": "1/2 O₂(g) → O(surface)", "mean_from_the_starting_surface": {"r²SCAN+rVV10": -5.16, "RPBE": -4.29, "rev-vdW-DF2": -4.94}, "methods_on_its_sign": "they agree", "mean_from_12_to_18_in_the_cell": {"r²SCAN+rVV10": -5.27, "RPBE": -4.35, "rev-vdW-DF2": -5.11}}, {"reaction": "O(g) → O(surface)", "mean_from_the_starting_surface": {"r²SCAN+rVV10": -7.99, "RPBE": -7.18, "rev-vdW-DF2": -8.02}, "methods_on_its_sign": "they agree"}, {"reaction": "H₂O(g) → O(surface) + H₂(g)", "mean_from_the_starting_surface": {"r²SCAN+rVV10": -2.67, "RPBE": -1.93, "rev-vdW-DF2": -2.51}, "methods_on_its_sign": "they agree"}], "taking_off_an_atom": {"about": "The energy to take one atom of the surface into the gas, alone or with ligands from within 5 Å. PET-MAD-S ranked up to 12 unlike atoms that have enough within that reach, mostly with only their own and the nearest others, and DFT relaxed what the easiest of those left behind. That had no further search, so each value is an upper bound on its reaction's energy in this cell. A lone atom was taken from a modified site. Bonds and moves are net changes, since a like atom can drop into the hole. Only these products were tried.", "from_this_surface": [{"leaves_as": "Al(g)", "its_unpaired_electrons_in_r²SCAN+rVV10": 1, "energy_eV": {"r²SCAN+rVV10": 6.23, "RPBE": 4.2, "rev-vdW-DF2": 5.16}, "methods_on_the_sign": "they agree", "bonds_cut": {"Al–Al": 6, "Al–O": 6}, "net_bonds_gained_by_the_rest": {"Al–O": -1, "Al–Al": -8}, "atoms_tried": 11, "largest_move_of_the_rest_Å": 1.4}, {"leaves_as": "AlO(g)", "its_unpaired_electrons_in_r²SCAN+rVV10": 1, "energy_eV": {"r²SCAN+rVV10": 8.75, "RPBE": 6.41, "rev-vdW-DF2": 7.59}, "methods_on_the_sign": "they agree", "bonds_cut": {"Al–O": 5, "Al–Al": 5}, "net_bonds_gained_by_the_rest": {"Al–Al": -2, "Al–O": -2}, "its_ligands": "It had 1 of its 1 ligand already.", "atoms_tried": 12, "largest_move_of_the_rest_Å": 1.44}], "from_the_starting_surface": [{"leaves_as": "Al(g)", "its_unpaired_electrons_in_r²SCAN+rVV10": 1, "energy_eV": {"r²SCAN+rVV10": 4.39, "RPBE": 3.73, "rev-vdW-DF2": 3.83}, "methods_on_the_sign": "they agree", "bonds_cut": {"Al–Al": 9}, "atoms_tried": 1, "largest_move_of_the_rest_Å": 0.04}]}, "the_modified_layer": {"about": "All in r²SCAN+rVV10, as means over each group. For the surface's own atoms, two numbers are the values before and after the modification. Bonds are judged by distance. A back bond joins two of the starting surface's atoms, other than H and terminal groups, and counts as broken once it's 25% longer or another atom has gone into it. ICOHP (more negative for a stronger covalent bond, and not a bond energy) and the bond order ICOBI come from our DFT code's own, still provisional projection, and compare only between bonds of the same elements. Bader's charges are left out where their basins are in doubt. Löwdin's depend on the projection, and show only trends.", "added_atoms": [{"atoms": "12 O, bonded to 3 Al", "height_over_those_Å": 0.63, "Bader_charge_e": -1.73, "Löwdin_charge_e": -0.83, "O–Al": {"length_Å": 1.794, "range_Å": [1.72, 1.93], "ICOHP_eV": -5.73, "ICOBI": 0.52}}, {"atoms": "6 O, bonded to 4 Al, with at least one of those over 0.6 Å above it", "height_over_those_Å": -0.35, "Bader_charge_e": -1.79, "Löwdin_charge_e": -0.81, "O–Al": {"length_Å": 1.91, "range_Å": [1.82, 2.01], "ICOHP_eV": -4.35, "ICOBI": 0.38}}], "lowest_and_highest_added_atom_over_the_starting_top_Å": [-0.56, 1.82], "mean_distance_to_the_nearest_like_added_atom_Å": {"O": 2.52}, "the_surface's_atoms": [{"atoms": "6 Al, bonded to 1 O of the added atoms", "rise_Å": 0.09, "Bader_charge_e": [null, 0.61], "change_of_Löwdin_charge_e": 0.26, "back_bonds_an_atom": {"before": 12.0, "kept": 9.2, "broken": 2.8}, "kept_back_bonds": {"to": "Al", "length_Å": [2.826, 2.865], "ICOHP_eV": [-1.71, -1.77], "ICOBI": [0.231, 0.243]}}, {"atoms": "1 Al, bonded to 3 O of the added atoms", "rise_Å": 0.0, "Bader_charge_e": [0.01, 1.94], "change_of_Löwdin_charge_e": 0.92, "back_bonds_an_atom": {"before": 9.0, "kept": 8.0, "broken": 1.0, "new": {"Al": 1.0}}, "kept_back_bonds": {"to": "Al", "length_Å": [2.83, 2.961], "ICOHP_eV": [-2.03, -0.98], "ICOBI": [0.314, 0.102]}}, {"atoms": "6 Al, bonded to 4 O of the added atoms", "rise_Å": 0.68, "Bader_charge_e": [0.01, 2.43], "change_of_Löwdin_charge_e": 1.22, "back_bonds_an_atom": {"before": 9.0, "kept": 7.0, "broken": 2.0}, "kept_back_bonds": {"to": "Al", "length_Å": [2.826, 2.93], "ICOHP_eV": [-2.11, -0.73], "ICOBI": [0.326, 0.057]}}, {"atoms": "3 Al, bonded to 5 O of the added atoms", "rise_Å": 0.62, "Bader_charge_e": [0.01, 2.57], "change_of_Löwdin_charge_e": 1.26, "back_bonds_an_atom": {"before": 9.0, "kept": 6.7, "broken": 2.3}, "kept_back_bonds": {"to": "Al", "length_Å": [2.824, 2.873], "ICOHP_eV": [-2.14, -0.67], "ICOBI": [0.331, 0.039]}}, {"atoms": "2 Al, bonded to 6 O of the added atoms", "rise_Å": 0.7, "Bader_charge_e": [0.01, 2.59], "change_of_Löwdin_charge_e": 1.26, "back_bonds_an_atom": {"before": 9.0, "kept": 6.0, "broken": 3.0}, "kept_back_bonds": {"to": "Al", "length_Å": [2.82, 2.762], "ICOHP_eV": [-2.22, -0.65], "ICOBI": [0.341, 0.032]}}], "broken_back_bonds_in_the_cell": 26}, "levels_eV": {"work_function_before_and_after": {"r²SCAN+rVV10": [4.19, 4.56], "RPBE": [4.02, 4.34], "rev-vdW-DF2": [4.24, 4.7]}, "its_change": {"r²SCAN+rVV10": 0.38, "RPBE": 0.32, "rev-vdW-DF2": 0.46}}, "other_structures": {"others_that_r²SCAN+rVV10_relaxed_to_within_0.01_to_0.2_eV_a_cell": 5}, "structure": {"about": "Relaxed in r²SCAN+rVV10, in Cartesian Å, and without its 36 deepest atoms.", "cell": [[9.77, 0.0, 0.0], [-4.885, 8.461, 0.0], [0.0, 0.0, 29.0]], "added": ["O -0.62 6.83 13.12", "O 6.61 5.32 13.08", "O 1.93 8.31 12.88", "O -0.66 4.02 12.84", "O 1.91 5.45 12.55", "O 6.53 2.50 12.54", "O -0.43 1.12 12.53", "O 4.05 3.82 12.51", "O 1.83 2.42 12.24", "O 4.32 6.72 12.15", "O 4.23 1.07 12.02", "O -3.04 8.08 12.00", "O -1.57 5.61 11.07", "O 0.79 7.05 10.99", "O 5.88 4.27 10.89", "O -1.48 2.70 10.84", "O 0.79 4.14 10.78", "O 3.17 8.38 10.74"], "others": ["Al -2.21 6.64 12.47", "Al 0.28 8.14 12.42", "Al 5.07 5.19 12.28", "Al 7.64 1.22 12.03", "Al 0.14 5.45 12.01", "Al -2.29 4.00 11.98", "Al 0.11 2.70 11.89", "Al 2.54 6.95 11.82", "Al 2.47 3.99 11.69", "Al 5.04 2.63 11.54", "Al 5.00 8.25 11.43", "Al 2.58 1.12 11.29", "Al -1.65 5.70 9.17", "Al 0.78 7.08 9.11", "Al 3.31 2.78 9.05", "Al 5.72 4.26 9.04", "Al -1.59 2.76 9.00", "Al 0.89 1.28 8.98", "Al 0.83 4.19 8.96", "Al 3.25 8.41 8.90", "Al 3.26 5.56 8.89", "Al 5.69 1.44 8.84", "Al 5.70 7.01 8.78", "Al -1.61 8.44 8.75"]}, "run_times": ["r²SCAN+rVV10 relaxation of the starting surface in our DFT code, with other functionals' single points (60 atoms): 284 s on 16 vCPUs (AMD EPYC).", "r²SCAN+rVV10 relaxations of a gas in our DFT code, with other functionals' single points, 6 runs (1 to 3 atoms): 29 to 1,029 s each on 8 vCPUs (AMD EPYC).", "relaxations with the treatment undone, on the learned potential PET-MAD-S (1.6): 28 s on 32 vCPUs (AMD EPYC).", "r²SCAN+rVV10 relaxations of the surfaces that products leave behind, in our DFT code, with other functionals' single points, 2 runs (59 to 76 atoms): 225 to 1,105 s each on 32 vCPUs (Intel Xeon).", "basin hopping on the learned potentials PET-MAD-XS and PET-MAD-S (1.6), 2 runs (78 atoms): 2,327 to 2,759 s each on 16 vCPUs (AMD EPYC).", "random changes to structures, with no calculation: 6 s on 4 vCPUs (AMD EPYC).", "relaxations with a learned potential, and not DFT (78 atoms): 31 s on one shared H100.", "r²SCAN+rVV10 relaxations of a coverage's candidates in our DFT code, with other functionals' single points (78 atoms): 1,531 s on 32 vCPUs (AMD EPYC)."]}